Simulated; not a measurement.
{"formula": "Na3Bi2CrSe6", "space_group": "C2/m", "property": "magnetocrystalline anisotropy and orbital moments", "method": {"name": "r²SCAN with spin–orbit coupling, in the projected form, by second variation", "program": "dft", "known_error": "On insulators with first-row d³ or high-spin d⁵ ions in our tests, it missed the measured anisotropy by up to 0.35 meV per magnetic atom. On eight of those in the DFT code, second variation missed by up to 0.13 meV, which was half of that crystal's measured value, and gave the wrong sign for one with a tiny anisotropy. r²SCAN has no unique form for spins that can tilt. On 60 random magnets with small cells, in the DFT code but with older PAW data and coarser k-meshes, the spin–orbit part in its multicollinear form, which we trust less, differed from the projected form's by a median of 21%, and had the other sign for 6. In the projected form, second variation came within 10% of self-consistent runs for 56 of the 58 of those that had both."}, "notes": ["With so heavy an element, second variation can be a third off a self-consistent result.", "The anisotropy is for 0 K, and includes the dipolar energy. We haven't tested the orbital moments against measurements.", "An element's sites are numbered as they come in the structure.", "The remaining notes are on the crystal's structure and ground state.", "Without a U, the gap in r²SCAN+rVV10 of a compound with moments on an open d shell can be several times too narrow.", "r²SCAN+rVV10 can choose the wrong magnetic order, or give one to a crystal that really has none."], "caution": "Some of these results are doubtful; see the notes after them.", "structure": {"cell": {"a": 7.022, "b": 12.175, "c": 7.274, "beta": 109.05}, "sites": [["Na", "2a", 0, 0, 0], ["Na", "4g", 0, 0.3234, 0], ["Bi", "4h", 0, 0.165, 0.5], ["Cr", "2d", 0, 0.5, 0.5], ["Se", "4i", 0.2786, 0, 0.7268], ["Se", "8j", 0.2257, 0.3503, 0.7272]], "relaxed_in": "r²SCAN+rVV10", "starting_structure": "a calculated one from the Alexandria database"}, "values": {"anisotropy_constant_MJ_per_m3": 0.0046, "anisotropy_energy_meV_per_magnetic_atom": 0.0084, "easy_axis": "[1 0 0.05]", "hard_axis": "[0.29 0 1]", "direction_is_clear_of_the_known_error": false, "spin_magnetisation_T": 0.12, "orbital_moments_μB": {"spins along [1 0 0.05]": {"Bi": -0.002, "Cr": -0.005, "Se1": 0.002, "Se2": 0.002}, "spins along b": {"Bi": -0.002, "Cr": -0.006, "Se1": 0.002, "Se2": 0.002}}}, "ground_state": {"method": "r²SCAN+rVV10", "program": "dft", "energy_above_hull_meV_per_atom": 37, "magnetic_order": "ferromagnetic"}, "notes_on_the_results": {"notes": ["Spin–orbit coupling is added to the collinear state by second variation. In r²SCAN the spin moments within atomic spheres are Cr 2.96, Se1 −0.03, Se2 −0.03 μB. Without spin–orbit coupling, and on a rough k-mesh, the gap is about 1.2 eV.", "The easiest direction comes out as [1 0 0.05]. Spins along b cost 0.0084 meV per magnetic atom more, and along [0.29 0 1], the hardest, 0.2108. The barrier between the first two is K = 0.0046 MJ/m³, to within about 0.0008 from the k-points and their smearing. K is less than semilocal functionals usually miss by in an insulator, so which direction is easier isn't settled.", "In meV per magnetic atom, the energy along b less that along [1 0 0.05] is made of +0.0082 from spin–orbit coupling in second variation and +0.0002 from the dipolar fields between the atoms (without a sample's shape). Half the change in each element's spin–orbit energy is Na +0.0000, Bi +0.0071, Cr −0.0061, Se +0.0089. That splits what two elements cause together equally between them, and would add up to the first part if second order were exact.", "Orbital moments are means over a site's atoms, projected on orthogonalised (Löwdin) atomic orbitals, in second variation, and positive where parallel to the atom's spin.", "The anisotropy field 2|K|/M would be 0.097 T and the hardness 0.64, but no field, magnetic hardness or energy product is given as a value, since K's sign isn't settled.", "The dipolar part is summed over the spin density of the run without spin–orbit coupling. It leaves out each atom's field on itself, taking an atom to be all the points that lie nearest to it.", "In its projected form, r²SCAN sees the spin density only along the direction that is being tested, so a tilt of the spins away from that direction has no exchange field.", "The finest k-mesh has 288 points, with a smearing of 0.05 eV. The directions are compared by their free energies at that smearing. The PAW data and the cutoff, of 528 eV, are the defaults of the DFT code."]}, "run_times": {"this_property": ["r²SCAN single point (12 atoms, 36 k-points, spin-polarised): 31 s on 4 vCPUs (Intel Xeon).", "NumPy and SciPy, dipolar sum over the spin density: 15 s on 4 vCPUs (Intel Xeon).", "r²SCAN single point with force-theorem magnetic anisotropy, continued from the converged state, 2 runs (12 atoms, 36 k-points, spin-polarised): 84 s and 3.8 min (288-point k-mesh for the non-self-consistent bands) on 4 vCPUs (Intel Xeon).", "Together these used 24 vCPU-minutes."]}}